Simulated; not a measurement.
{"formula": "CaRu2SiC", "space_group": "Cmcm", "property": "optical response and colour of a metal", "method": {"name": "r²SCAN", "program": "dft", "known_error": "In our tests on 21 metals, its reflectance near 633 nm missed the measured one by 4 percentage points in the median, but by 19 to 28 in copper, TiN and AuAl₂, and in an earlier test by 38 in VN."}, "notes": ["The spectrum is that of independent particles, without local fields or spin–orbit coupling. The free electrons' damping isn't calculated, but taken as 0.1 eV. The transitions between bands are smeared by 0.1 eV, and their lifetimes, which would smooth peaks and dips, are left out.", "A reflectance is a flat surface's at normal incidence, and the colour is that of its mirror reflection in daylight. They and ε are means over polarisations. The film is free-standing and has that mean ε, and the sunlight is AM1.5G. The sphere is far smaller than the wavelength, and a value for a range is a mean over photon energy. The dip is the lowest clear local minimum from 390 to 750 nm, and its place is only rough.", "The lowest plasmon is taken as the first energy at which ε₁ rises through zero with an ε₂ under 2, or under 5 if that zero is sharp. The strongest peak of energy loss can lie far higher. Over 8 eV ε₁ often grazes zero, so the plasmon can be many eV wide, and another zero could have counted. Its energy hasn't been tested against measurement."], "structure": {"cell": {"a": 3.856, "b": 10.969, "c": 7.14}, "sites": [["Ca", "4c", 0, 0.4545, 0.25], ["Ru", "8f", 0, 0.1642, 0.0553], ["Si", "4c", 0, 0.7291, 0.25], ["C", "4a", 0, 0, 0]], "relaxed_in": "r²SCAN", "starting_structure": "a calculated one, made by putting other elements into a structure from the Materials Project or the Crystallography Open Database and relaxing it with the learned potential PET-OMat"}, "values": {"unscreened_plasma_energy_of_free_electrons_eV": 3.69, "least_unscreened_plasma_energy_over_polarisations_eV": 2.98, "polarisation_of_plasmon_and_onset": "along a", "lowest_plasmon_eV": 17.92, "interband_onset_eV": null, "reflectance_percent": {"450 nm": 43, "550 nm": 44, "633 nm": 44, "650 nm": 46}, "permittivity_at_633_nm": {"ε1": 0.66, "ε2": 12}, "dip_in_reflectance": {"wavelength_nm": 600, "reflectance_percent": 42}, "interband_ε2": {"0.5 eV": 52, "0.75 eV": 38, "1 eV": 41, "1.25 eV": 27, "1.5 eV": 19, "2 eV": 12, "3 eV": 14, "5 eV": 7.0}, "colour_CIELAB": {"L*": 72, "a*": -1, "b*": 0, "C*": 1}, "sunlight_absorbed_by_an_opaque_piece_percent": 45, "daylight_through_a_10_nm_film_percent": 32, "width_of_hyperbolic_range_eV": 0.0, "absorption_of_a_small_sphere_in_water_um2_per_um3": {"400 to 700 nm": 17, "700 to 1350 nm": 7.3}, "mean_interband_ε2_from_800_to_2500_nm": 34}, "ground_state": {"method": "r²SCAN", "program": "dft", "energy_above_hull_meV_per_atom": 4, "magnetic_order": "none"}, "notes_on_the_results": {"notes": ["The free electrons' plasma energy is 3.69 eV (4.1 along a, 3.0 along b and 3.9 along c). The plasmon is given for light polarised along a, where the crystal conducts best. That polarisation's ε₁ first rises through zero at 1.92 eV, but with an ε₂ of 9.5 that is too damped to count as a plasmon. The lowest zero that is sharp, or has little loss, is the plasmon at 17.92 eV.", "For light polarised along a, the ε₂ of the transitions between bands is already over 1 at 0.3 eV, the lowest energy that is looked at, so no onset is given. A clear window, in which it stays under 1 just above the plasmon, is looked for only where the plasmon lies under 5 eV.", "At 633 nm, by axis, ε is 0.54 + 9.5i along a, −0.50 + 17i along b and 1.9 + 11i along c. Depending on the polarisation, it reflects 40% along a, 52% along b and 40% along c, a contrast of 12 points.", "The absorption of a small sphere of it in water has no strong, clear peak between 0.5 and 5 eV, but rises to 61 μm² per μm³ by 5 eV. The sphere's plasmon needs ε₁ near −3.5 and a small ε₂.", "From 3.14 eV to 5.63 eV, ε₁ is negative for one polarisation and positive for another, and that is the widest of several such stretches. But to count as hyperbolic it has to be larger in size than ε₂ in both, and no such range is 0.05 eV wide. Within that stretch it comes nearest at 4.40 eV, where ε is 1.8 + 7.0i along a, −3.3 + 9.3i along b and 0.14 + 8.4i along c."]}, "run_times": {"this_property": ["r²SCAN single point with independent-particle optics (10 atoms, 384 k-points, 77 empty bands): 36 min on 4 vCPUs (AMD EPYC)."]}}